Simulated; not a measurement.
{"formula": "WFe4Pt", "space_group": "F-43m", "property": "magnetic moments under pressure", "method": {"name": "r²SCAN, from cells of slightly less and more volume with the shape and atoms relaxed, at 0 K", "program": "our DFT code", "known_error": "In our tests of r²SCAN on three strongly magnetic metals, the net moment's fall with pressure was within 12% of the measured one in two of them, but three times too small in YFe₂, and in 29 crystals whose d ln m/d ln V was 1 or more, another meta-GGA found no magnetic order in half, and typically differed by a factor of two in the rest."}, "notes": ["The values leave out spin–orbit coupling.", "The remaining notes are on the crystal's structure and ground state.", "r²SCAN puts the magnetic metals Cr, Fe and Co too low in energy beside many of their compounds, so one that has been made can seem unstable, most of all where that element is among its competing phases.", "The magnetic orders were compared without spin–orbit coupling, which is strong on W, and can change which is lowest.", "r²SCAN can give a metal moments that are too large, or that the real one lacks, and can choose the wrong order."], "values": {"log_moment_slope_with_log_volume": 1.17, "hydrostatic_bulk_modulus_GPa": 206}, "structure": {"cell": {"a": 6.724}, "sites": [["W", "4a", 0, 0, 0], ["Fe", "16e", 0.6258, 0.6258, 0.6258], ["Pt", "4c", 0.25, 0.25, 0.25]], "relaxed_in": "r²SCAN", "starting_structure": "a calculated one from the Alexandria database"}, "ground_state": {"method": "r²SCAN", "program": "our DFT code", "energy_above_hull_meV_per_atom": 148, "magnetic_order": "ferrimagnetic"}, "repeats": [{"of": "a calculation under pressure", "report": ["This is VASP's calculation of the response to pressure, in r²SCAN, after the crystal was relaxed again.", "Under pressure: with 2% less and more volume (steps of 0.02 in ln V), and the shape and atoms relaxed, in the same magnetic order, the pressure changes by +4.31 and −3.96 GPa, which is a bulk modulus of 207 GPa.", "The integral of the spin density's size, which is 2.03 μB per atom, changes by −2.48% when squeezed and by +2.33% when stretched, so d ln m/d ln V is 1.20. The net moment changes by −0.169 and +0.161 μB per formula unit.", "To allow for noise, this repeat takes a kink 1.5 times as large as a first run would. It may leave a strained cell's shape less fully relaxed."], "run_times": {"this_calculation": ["The learned potential PET-OMat, finite-difference Hessian to precondition DFT's relaxation, 4 runs (6 atoms): 8 s each on 4 vCPUs (AMD EPYC), summing to 32 s."]}}], "notes_on_the_results": {"notes": ["With 2% less and more volume (steps of 0.02 in ln V), and the shape and atoms relaxed, in the same magnetic order, the pressure changes by +4.31 and −3.94 GPa, which is a bulk modulus of 206 GPa.", "The integral of the spin density's size, which is 2.03 μB per atom, changes by −2.41% when squeezed and by +2.28% when stretched, so d ln m/d ln V is 1.17. The net moment changes by −0.165 and +0.160 μB per formula unit."]}, "run_times": {"this_property": ["Our DFT code, r²SCAN relaxation in a fixed cell, 3 runs (6 atoms, 11×11×11 k-mesh, spin-polarised, 3 steps): 8 to 12 s each on 16 vCPUs (AMD EPYC), summing to 32 s."]}}